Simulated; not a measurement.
{"formula": "BiMgO(AsO4)", "space_group": "P-1", "property": "relaxed structure and formation energy", "method": {"name": "r²SCAN", "program": "dft", "known_error": "On oxides and halides in our tests, it missed measured formation enthalpies by 0.07 eV per atom and volumes by 1% on average. Its competing phases and elements may have used any of our builds. Put on one zero, their energies agreed within 0.13 meV per atom in nine of ten, but about one magnetic run in fifty ended in another state."}, "notes": ["A learned potential took the relaxation's first steps, and DFT finished it. No distortion of lower symmetry was looked for, except any that an order of spins or orbitals brings, so the crystal may be unstable against one.", "The values with spin–orbit coupling rest on a further run, with no atom moved. All the others leave it out. In our tests on four compounds of Pb, formation energies lay 0.12 eV per atom below measured enthalpies on average without the coupling, and 0.03 below with it.", "The hull is built from a list of measured and predicted phases of these elements, in the same method. Most of those were relaxed by a learned potential and then loosely by DFT, which in a few left the potential's cell as it was.", "Without spin–orbit coupling, which lowers free atoms of Tl, Pb, Bi and Po, the cohesive energy is too high.", "A label such as O1 counts that element's sites, in the structure's order.", "With spin–orbit coupling a gap in r²SCAN is usually too narrow, so it needn't be nearer the real one than the gap without."], "structure": {"cell": {"a": 5.29, "b": 6.764, "c": 6.868, "alpha": 110.81, "beta": 107.95, "gamma": 95.86}, "sites": [["Bi", "2i", 0.0921, 0.2609, 0.0321], ["Mg", "2i", 0.331, 0.8656, 0.7295], ["As", "2i", 0.3425, 0.3161, 0.6127], ["O", "2i", 0.0814, 0.2751, 0.3742], ["O", "2i", 0.234, 0.1549, 0.7258], ["O", "2i", 0.2688, 0.9998, 0.0477], ["O", "2i", 0.3721, 0.7394, 0.4277], ["O", "2i", 0.4181, 0.5832, 0.7921]], "relaxed_in": "r²SCAN", "before_relaxation": {"source": "a guess, made by putting other elements into another crystal's structure, and relaxing or resizing it with learned potentials", "space_group": "P-1", "cell": {"a": 5.289, "b": 6.762, "c": 6.87, "alpha": 110.74, "beta": 108.1, "gamma": 95.8}, "sites": [["Bi", "2i", 0.0914, 0.2602, 0.0304], ["Mg", "2i", 0.3305, 0.8649, 0.7292], ["As", "2i", 0.3439, 0.3157, 0.6125], ["O", "2i", 0.0821, 0.2739, 0.3734], ["O", "2i", 0.2367, 0.1545, 0.7263], ["O", "2i", 0.2698, 0.9999, 0.0477], ["O", "2i", 0.3698, 0.7396, 0.427], ["O", "2i", 0.4189, 0.5826, 0.7918]]}}, "values": {"formation_energy_eV_per_atom": -1.871, "energy_above_hull_meV_per_atom": 0, "cohesive_energy_eV_per_atom": 4.5, "band_gap_eV": 4.07, "gap_is_direct": false, "least_direct_gap_eV": 4.2, "density_g_per_cm3": 6.07, "volume_Å3_per_atom": 13.26, "magnetic_order": "none", "formation_energy_with_spin_orbit_eV_per_atom": -1.814, "band_gap_with_spin_orbit_eV": 3.78, "least_direct_gap_with_spin_orbit_eV": 3.9, "dimensions_of_bonding": 3, "is_polar": false, "nearest_neighbours_Å": {"As–O": 1.67, "Mg–O": 2.03, "Bi–O": 2.1}, "neighbours": {"Bi": "5 O at 2.10 to 2.43 Å", "Mg": "6 O at 2.03 to 2.19 Å [MgO₆ octahedron, angles 79 to 103°]", "As": "4 O (1 at 1.67, 2 at 1.69 and 1 at 1.71 Å) [AsO₄ tetrahedron, angles 108 to 114°]", "O1, O2 and O5": "1 As at 1.69 to 1.71 Å, 1 Mg at 2.08 to 2.17 Å and 1 Bi at 2.34 to 2.43 Å", "O3": "2 Mg at 2.07 and 2.19 Å and 2 Bi at 2.10 and 2.24 Å", "O4": "1 As at 1.67 Å and 1 Mg at 2.03 Å"}, "shortest_distances_of_other_pairs_Å": {"Mg–Mg": 3.28, "Bi–Mg": 3.34, "Bi–Bi": 3.4}, "lowest_mixture_of_other_formulas": [{"formula": "Mg3(AsO4)2", "space_group": "I-4", "share_of_atoms": 0.494, "formation_energy_eV_per_atom": -2.233, "structure_is_from": "the Materials Project"}, {"formula": "Bi6MgO4(AsO4)4", "space_group": "P-1", "share_of_atoms": 0.342, "formation_energy_eV_per_atom": -1.524, "structure_is_by_analogy": true}, {"formula": "Bi24O33(AsO4)2", "space_group": "P222", "share_of_atoms": 0.164, "formation_energy_eV_per_atom": -1.328, "structure_is_by_analogy": true}], "energy_above_that_mixture_meV_per_atom": -29}, "notes_on_the_results": {"notes": ["Through its 5 O, Bi shares edges with 1 Bi and 3 Mg, and corners with 1 Mg and 3 As. Through its 6 O, Mg shares edges with 3 Bi and 1 Mg, and corners with 1 Bi and 4 As. Through its 4 O, As shares corners with 3 Bi and 4 Mg.", "The formation energy is relative to rhombohedral Bi, hcp Mg, black As (not its usual form) and O₂ molecules.", "Learned potentials relaxed some other structures of this formula and put them higher, and DFT didn't calculate them. The nearest is in space group P2_12_12_1, and is estimated to lie about 115 meV per atom higher.", "The relaxed crystal is itself among the listed phases, one built by analogy with a form of CaBiAsO₅.", "No moments survive from a start with parallel spins.", "The band gap is indirect, from a point near k = (−0.26, 0.1, 0.23) to a point near k = (0, 0.15, 0.43). The least direct gap lies at the zone-boundary point k = (0, 0, 0.5). Here k is in the reciprocal axes of the conventional cell.", "Without spin–orbit coupling, a wide gap in r²SCAN of an oxide of Bi is typically within about 10% of the measured edge of absorption."]}, "run_times": {"relaxation_and_ground_state": ["The learned potential PET-MAD, first guess at the structure, which DFT may not use (16 atoms): 13 s on 4 vCPUs (AMD EPYC).", "r²SCAN single point, 2 runs (16 atoms): 8 s (48 k-points, spin-polarised) and 12 s (200 k-points) on 16 vCPUs (AMD EPYC).", "r²SCAN single point (16 atoms, 36 k-points): 11 s on 4 vCPUs (AMD EPYC).", "r²SCAN relaxation (16 atoms, 48 k-points, 5 steps): 10 s on 16 vCPUs (AMD EPYC).", "r²SCAN single point with band energies, 2 runs (16 atoms, 48 k-points): 7 s (bands at 60 k-points) and 10 s (bands at 162 k-points) on 16 vCPUs (AMD EPYC).", "r²SCAN single point with band energies (16 atoms, 48 k-points, bands at 30 k-points): 16 s on 4 vCPUs (AMD EPYC).", "r²SCAN+SOC single point with band energies, 2 runs (16 atoms, 36 k-points): 14 s (with a search for the band edges over many further k-points) and 21 s (bands at 15 k-points) on 16 vCPUs.", "Together these used 25 vCPU-minutes."]}}